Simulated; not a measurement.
{"guest": "In", "face": "NiAl(100)", "about": "In in place of Al, from the face inwards. That bears on whether it gathers at the face of a growing film of NiAl, or is buried in it. The face was cut from the crystal with a = 2.88 Å, with Al outermost.", "method": "Plane-wave PAW DFT in VASP 6.6.1, with its usual datasets at 450 eV. rev-vdW-DF2 made the structures, from the proposals of the learned potential PET-MAD. RPBE, BEEF-vdW and r²SCAN+rVV10 are single points on those, with all lengths scaled to each one's own lattice. The face is an ideal one, in a small cell with no other defect, and energies are electronic unless they say otherwise. The slab is Al40Ni32, 11.5 Å thick with its lowest 24 atoms held, in a cell of 0.66 nm² by 25 Å. Its k-mesh is 3×3 for structures and 4×4 shifted for energies, which are extrapolated from a Gaussian smearing of 0.2 eV, and have a dipole correction. The slab's runs have no spin, and each state was tested for a magnet from one start in rev-vdW-DF2. Against rev-vdW-DF2's, lengths are +1.3% in RPBE, +0.7% in BEEF-vdW, -0.7% in r²SCAN+rVV10. The guest is counted from InH3 less 3/2 H2, in the gas, and the atom that it replaces from solid Al, which needn't be in equilibrium with this compound.", "search": "One Al atom was replaced in each of 3 of its planes. At each site, PET-MAD relaxed 32 starts up to 1.5 Å off the site, and DFT the lowest one or two that stayed within 2.4 Å of it and left the other atoms on theirs. Any structure in which whole planes of the film had slid was set aside, even if lower, since these values are for the unfaulted film. The guest may be lower between the atoms, on top of the face, or where a neighbour has filled the site, none of which is sought here, and nor is any barrier.", "known_errors": ["Our check against measurements, mostly quoted ones, had only lone atoms in pure metals, with no halogen and only two on a lattice site. It added the interstitials' zero-point energies. For the deepest H's energy against the enthalpy of solution in the bulk, in 14 cases (H), rev-vdW-DF2 was off by a mean 0.11 eV (24% of their mean size), and by 21% in the changes between them, which met our mark. The first figure is 42% in RPBE, 52% in BEEF-vdW and 23% in r²SCAN+rVV10. For the face's state against the deepest, beside the enthalpy of segregation, in 15 cases (C, S, Si and H), rev-vdW-DF2 was off by a mean 0.29 eV (23% of their mean size), and by 56% in the changes between them, which missed our mark. The first figure is 25% in RPBE, 25% in BEEF-vdW and 30% in r²SCAN+rVV10. Those on a lattice site were off by 0.70 eV (50%) and 0.75 eV (79%), against measurements that we had marked beforehand as weak.", "In random samples, the differences between a case's states and tops moved by a mean 0.01 eV (1% of their mean size) and at most 0.10 eV, in 174 cases, with two more k-points each way in rev-vdW-DF2. Lone atoms' formation energies then moved by a mean 0.01 eV (1% of their mean size) and at most 0.14 eV, in 171 cases. The Bader charges' grid wasn't tested.", "Our DFT code, a second code with its own datasets, differed on the energies between states and tops by a mean 0.02 eV (1% of their mean size) and at most 0.14 eV, in 122 cases, and in r²SCAN+rVV10 by a mean 0.02 eV (1% of their mean size) and at most 0.15 eV, in 122 cases. It didn't repeat the formation energies.", "On lattice sites, a larger slab moved those differences in rev-vdW-DF2 by a mean 0.11 eV (13% of their mean size) and at most 0.53 eV, in 18 cases, and the formation energies by a mean 0.09 eV (5% of their mean size) and at most 0.59 eV, in 20 cases.", "Between the atoms, a larger slab moved those differences in rev-vdW-DF2 by a mean 0.08 eV (4% of their mean size) and at most 0.37 eV, in 9 cases, and the formation energies by a mean 0.05 eV (4% of their mean size) and at most 0.20 eV, in 9 cases.", "With three times the starts, on the same potential, 1 of 119 states and 1 of 15 tops were new or over 0.05 eV lower."], "sites": [{"site_under_the_outermost_atoms_Å": 0.0, "the_guest_lies": "in the site", "formation_energy_eV": {"rev-vdW-DF2": -2.02, "RPBE": -1.67, "BEEF-vdW": -2.02, "r²SCAN+rVV10": -1.92, "range": "0.35 eV, 18% of their mean size", "signs": "agree"}, "energy_over_that_at_5.7_Å_eV": {"rev-vdW-DF2": -1.52, "RPBE": -1.62, "BEEF-vdW": -1.71, "r²SCAN+rVV10": -1.53, "range": "0.19 eV, 12% of their mean size", "signs": "agree"}, "in_rev-vdW-DF2": {"move_off_the_site_Å": 0.77, "height_over_the_clean_face's_outermost_atoms_Å": 0.77, "nearest_neighbours_Å": {"Ni": [2.97, 2.97, 2.97, 2.97], "Al": [2.97, 2.97, 2.98, 2.98, 3.59]}, "bader_charge_e": -0.02, "largest_move_of_a_film_atom_Å": 0.05, "it_and_its_neighbours_Å": "In 0.00 0.00 0.77; Ni 2.02 0.00 -1.40; Ni 0.00 -2.02 -1.40; Al 2.03 -2.03 -0.02; Ni 0.00 2.03 -1.40; Ni -2.03 0.00 -1.40; Al -2.03 -2.03 -0.02; Al 2.03 2.03 -0.02; Al -2.03 2.03 -0.02; Al 0.00 0.00 -2.82"}}, {"site_under_the_outermost_atoms_Å": 2.9, "the_guest_lies": "in the site", "formation_energy_eV": {"rev-vdW-DF2": -0.68, "RPBE": -0.24, "BEEF-vdW": -0.5, "r²SCAN+rVV10": -0.58, "range": "0.44 eV, 88% of their mean size", "signs": "agree"}, "energy_over_that_at_5.7_Å_eV": {"rev-vdW-DF2": -0.19, "RPBE": -0.19, "BEEF-vdW": -0.19, "r²SCAN+rVV10": -0.2, "range": "0.01 eV, 5% of their mean size", "signs": "agree"}, "in_rev-vdW-DF2": {"move_off_the_site_Å": 0.06, "height_over_the_clean_face's_outermost_atoms_Å": -2.79, "nearest_neighbours_Å": {"Ni": [2.61, 2.61, 2.61, 2.61, 2.64, 2.64, 2.64, 2.64], "Al": [2.89, 2.89, 2.89, 2.89, 2.89, 2.94]}, "bader_charge_e": 0.14, "largest_move_of_a_film_atom_Å": 0.18, "it_and_its_neighbours_Å": "In 0.00 0.00 -2.79; Ni 0.00 2.10 -4.34; Ni -2.10 0.00 -4.34; Ni 2.10 0.00 -4.34; Ni 0.00 -2.10 -4.34; Ni 0.00 -2.10 -1.20; Ni 0.00 2.10 -1.19; Ni 2.10 0.00 -1.20; Ni -2.10 0.00 -1.20; Al 0.00 0.00 0.09; Al -2.05 2.05 -2.82; Al 2.05 2.05 -2.82; Al 2.05 -2.05 -2.82; Al -2.05 -2.05 -2.82; Al 0.00 0.00 -5.74"}}, {"site_under_the_outermost_atoms_Å": 5.7, "the_guest_lies": "in the site", "formation_energy_eV": {"rev-vdW-DF2": -0.5, "RPBE": -0.05, "BEEF-vdW": -0.31, "r²SCAN+rVV10": -0.38, "range": "0.45 eV, 145% of their mean size", "signs": "agree"}, "in_rev-vdW-DF2": {"move_off_the_site_Å": 0.05, "height_over_the_clean_face's_outermost_atoms_Å": -5.68, "nearest_neighbours_Å": {"Ni": [2.59, 2.59, 2.59, 2.59, 2.59, 2.59, 2.59, 2.59], "Al": [2.9, 2.9, 2.9, 2.9, 2.91, 2.93]}, "bader_charge_e": 0.17, "largest_move_of_a_film_atom_Å": 0.14, "it_and_its_neighbours_Å": "In 0.00 0.00 -5.68; Ni 0.00 2.11 -7.17; Ni 0.00 -2.11 -7.17; Ni -2.11 0.00 -7.17; Ni 2.11 0.00 -7.17; Ni 0.00 2.11 -4.19; Ni 2.12 0.00 -4.19; Ni -2.12 0.00 -4.19; Ni 0.00 -2.12 -4.19; Al -2.05 2.05 -5.69; Al 2.05 2.05 -5.69; Al 2.05 -2.05 -5.69; Al -2.05 -2.05 -5.69; Al 0.00 0.00 -2.76; Al 0.00 0.00 -8.60"}}], "doubts": ["Some of these results are doubtful; see the notes after them."], "notes_on_the_results": {"doubts": ["The clean slab may be a magnet, as its test with spin gave no usable energy.", "The state at 0.0 Å may be a magnet, as its test with spin gave no usable energy."]}, "run_times": ["rev-vdW-DF2 single points on a crystal at several volumes in VASP, 2 runs (1 to 2 atoms): 364 to 381 s each on 16 vCPUs (AMD EPYC).", "RPBE single points on a crystal at several volumes in VASP, 2 runs (1 to 2 atoms): 19 to 28 s each on 16 vCPUs (AMD EPYC).", "BEEF-vdW single points on a crystal at several volumes in VASP, 2 runs (1 to 2 atoms): 347 to 385 s each on 16 vCPUs (AMD EPYC).", "r²SCAN+rVV10 single points on a crystal at several volumes in VASP, 2 runs (1 to 2 atoms): 86 to 100 s each on 16 vCPUs (AMD EPYC).", "a search with the learned potential PET-MAD, 4 runs (72 atoms): 48 to 67 s each on 16 vCPUs (AMD EPYC, Intel Xeon).", "rev-vdW-DF2 relaxation of a slab in VASP, with the learned potential PET-MAD choosing the steps, 5 runs (72 atoms): 341 to 723 s each on 16 vCPUs (AMD EPYC, Intel Xeon).", "rev-vdW-DF2 single point on a slab in VASP, with Bader's charges by critic2, 4 runs (72 atoms): 387 to 582 s each on 16 vCPUs (AMD EPYC, Intel Xeon).", "RPBE, BEEF-vdW and r²SCAN+rVV10 single points on a slab in VASP, 4 runs (72 atoms): 1,823 to 4,671 s each on 16 vCPUs (AMD EPYC, Intel Xeon).", "rev-vdW-DF2 test for spin in VASP, 4 runs (72 atoms): 5,121 to 7,101 s each on 16 vCPUs (AMD EPYC).", "rev-vdW-DF2 relaxation of a molecule, and its single points in four functionals, in VASP, 2 runs (2 to 4 atoms): 132 to 344 s each on 16 vCPUs (AMD EPYC)."]}